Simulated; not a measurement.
{"formula": "C8H34Al2N6O16P4", "space_group": "P-1", "property": "electric field gradients and quadrupole couplings", "method": {"name": "r²SCAN+rVV10", "program": "dft", "known_error": "In our tests on 74 crystals, 83 quadrupole couplings of various elements lay typically 10% from the measured ones, and within 25% four times in five, though small ones can be far off."}, "notes": ["The gradients are for atoms at rest. Vzz is the tensor's principal value of largest size. A coupling is the size of eQVzz/h, for the isotope's tabulated quadrupole moment Q (Stone, IAEA, INDC(NDS)-0833, 2021). A site's number counts its element's sites in the structure's order.", "Our tests had no ²H, and no ¹⁴N in a molecule. Where water or a CH₃, NH₃ or NH₄ group turns, a measured coupling is an average, and can be far smaller.", "The remaining notes are on the crystal's structure and ground state.", "The gap in r²SCAN+rVV10 is typically 20 to 30% too narrow, by our tests."], "caution": "Some of these results are doubtful; see the notes after them.", "structure": {"cell": {"a": 8.529, "b": 8.926, "c": 9.163, "alpha": 97.94, "beta": 116.45, "gamma": 99.35}, "sites": [["N", "2i", 0.0535, 0.2362, 0.0335], ["N", "2i", 0.2035, 0.083, 0.478], ["N", "2i", 0.2311, 0.643, 0.4546], ["H", "2i", -0.0018, 0.4492, 0.0959], ["H", "2i", 0.017, 0.1154, 0.6504], ["H", "2i", 0.0336, 0.3364, 0.244], ["H", "2i", 0.0796, 0.8255, 0.0317], ["H", "2i", 0.075, 0.934, 0.6565], ["H", "2i", 0.0906, 0.2716, 0.9468], ["H", "2i", 0.0981, 0.6463, 0.3782], ["H", "2i", 0.128, 0.1593, 0.0909], ["H", "2i", 0.2282, 0.0672, 0.3752], ["H", "2i", 0.2213, 0.2025, 0.5222], ["H", "2i", 0.2255, 0.546, 0.5072], ["H", "2i", 0.2945, 0.0374, 0.5699], ["H", "2i", 0.2722, 0.7021, 0.2586], ["H", "2i", 0.299, 0.7446, 0.5505], ["H", "2i", 0.3364, 0.4657, 0.1678], ["H", "2i", 0.357, 0.3951, 0.3435], ["H", "2i", 0.4653, 0.6772, 0.4262], ["Al", "2i", 0.4703, 0.7448, 0.001], ["C", "2i", 0.0136, 0.0024, 0.4239], ["C", "2i", 0.0823, 0.3751, 0.1602], ["C", "2i", 0.2821, 0.461, 0.2555], ["C", "2i", 0.3199, 0.6289, 0.3474], ["P", "2i", 0.2541, 0.4193, 0.7553], ["P", "2i", 0.3911, 0.0253, 0.1598], ["O", "2i", 0.1058, 0.36, 0.7978], ["O", "2i", 0.1908, 0.381, 0.5676], ["O", "2i", 0.2364, 0.0354, 0.1986], ["O", "2i", 0.3253, 0.5999, 0.8201], ["O", "2i", 0.3459, 0.8517, 0.0625], ["O", "2i", 0.3777, 0.1288, 0.0329], ["O", "2i", 0.4152, 0.3447, 0.8404], ["O", "2i", 0.4219, 0.9279, 0.6894]], "relaxed_in": "r²SCAN+rVV10", "starting_structure": "a measured one from the Crystallography Open Database"}, "values": {"sites": {"N1": {"Vzz_1e21_V_per_m2": 2.77, "asymmetry": 0.35, "isotope": "14N", "quadrupole_coupling_size_MHz": 1.37, "highest_NQR_line_MHz": 1.15}, "N2": {"Vzz_1e21_V_per_m2": 3.4, "asymmetry": 0.14, "isotope": "14N", "quadrupole_coupling_size_MHz": 1.68, "highest_NQR_line_MHz": 1.32}, "N3": {"Vzz_1e21_V_per_m2": 3.1, "asymmetry": 0.18, "isotope": "14N", "quadrupole_coupling_size_MHz": 1.53, "highest_NQR_line_MHz": 1.22}, "H1": {"Vzz_1e21_V_per_m2": 2.69, "asymmetry": 0.07, "isotope": "2H", "quadrupole_coupling_size_MHz": 0.186, "highest_NQR_line_MHz": 0.143}, "H2": {"Vzz_1e21_V_per_m2": 2.53, "asymmetry": 0.08, "isotope": "2H", "quadrupole_coupling_size_MHz": 0.175, "highest_NQR_line_MHz": 0.134}, "H3": {"Vzz_1e21_V_per_m2": 2.65, "asymmetry": 0.08, "isotope": "2H", "quadrupole_coupling_size_MHz": 0.183, "highest_NQR_line_MHz": 0.141}, "H4": {"Vzz_1e21_V_per_m2": 3.03, "asymmetry": 0.02, "isotope": "2H", "quadrupole_coupling_size_MHz": 0.209, "highest_NQR_line_MHz": 0.158}, "H5": {"Vzz_1e21_V_per_m2": 2.64, "asymmetry": 0.07, "isotope": "2H", "quadrupole_coupling_size_MHz": 0.183, "highest_NQR_line_MHz": 0.14}, "H6": {"Vzz_1e21_V_per_m2": 2.28, "asymmetry": 0.06, "isotope": "2H", "quadrupole_coupling_size_MHz": 0.157, "highest_NQR_line_MHz": 0.12}, "H7": {"Vzz_1e21_V_per_m2": 2.39, "asymmetry": 0.02, "isotope": "2H", "quadrupole_coupling_size_MHz": 0.165, "highest_NQR_line_MHz": 0.125}, "H8": {"Vzz_1e21_V_per_m2": 2.22, "asymmetry": 0.05, "isotope": "2H", "quadrupole_coupling_size_MHz": 0.153, "highest_NQR_line_MHz": 0.117}, "H9": {"Vzz_1e21_V_per_m2": 2.12, "asymmetry": 0.05, "isotope": "2H", "quadrupole_coupling_size_MHz": 0.146, "highest_NQR_line_MHz": 0.111}, "H10": {"Vzz_1e21_V_per_m2": 2.19, "asymmetry": 0.04, "isotope": "2H", "quadrupole_coupling_size_MHz": 0.151, "highest_NQR_line_MHz": 0.115}, "H11": {"Vzz_1e21_V_per_m2": 2.11, "asymmetry": 0.06, "isotope": "2H", "quadrupole_coupling_size_MHz": 0.146, "highest_NQR_line_MHz": 0.111}, "H12": {"Vzz_1e21_V_per_m2": 2.27, "asymmetry": 0.06, "isotope": "2H", "quadrupole_coupling_size_MHz": 0.157, "highest_NQR_line_MHz": 0.12}, "H13": {"Vzz_1e21_V_per_m2": 2.68, "asymmetry": 0.06, "isotope": "2H", "quadrupole_coupling_size_MHz": 0.185, "highest_NQR_line_MHz": 0.142}, "H14": {"Vzz_1e21_V_per_m2": 2.37, "asymmetry": 0.04, "isotope": "2H", "quadrupole_coupling_size_MHz": 0.164, "highest_NQR_line_MHz": 0.124}, "H15": {"Vzz_1e21_V_per_m2": 2.68, "asymmetry": 0.03, "isotope": "2H", "quadrupole_coupling_size_MHz": 0.185, "highest_NQR_line_MHz": 0.14}, "H16": {"Vzz_1e21_V_per_m2": 2.75, "asymmetry": 0.04, "isotope": "2H", "quadrupole_coupling_size_MHz": 0.19, "highest_NQR_line_MHz": 0.145}, "H17": {"Vzz_1e21_V_per_m2": 2.76, "asymmetry": 0.05, "isotope": "2H", "quadrupole_coupling_size_MHz": 0.19, "highest_NQR_line_MHz": 0.145}, "Al": {"Vzz_1e21_V_per_m2": -0.96, "asymmetry": 0.43, "Vzz_axis": "at 47° to its shortest bond (to O)", "isotope": "27Al", "quadrupole_coupling_size_MHz": 3.41, "highest_NQR_line_MHz": 0.988}, "C1": {"Vzz_1e21_V_per_m2": 3.29, "asymmetry": 0.42}, "C2": {"Vzz_1e21_V_per_m2": 3.43, "asymmetry": 0.27}, "C3": {"Vzz_1e21_V_per_m2": -0.84, "asymmetry": 0.7}, "C4": {"Vzz_1e21_V_per_m2": 3.26, "asymmetry": 0.25}, "P1": {"Vzz_1e21_V_per_m2": -3.28, "asymmetry": 0.82}, "P2": {"Vzz_1e21_V_per_m2": -3.28, "asymmetry": 0.73}, "O1": {"Vzz_1e21_V_per_m2": 8.1, "asymmetry": 0.29, "isotope": "17O", "quadrupole_coupling_size_MHz": 5.02, "highest_NQR_line_MHz": 1.48}, "O2": {"Vzz_1e21_V_per_m2": 7.74, "asymmetry": 0.29, "isotope": "17O", "quadrupole_coupling_size_MHz": 4.79, "highest_NQR_line_MHz": 1.42}, "O3": {"Vzz_1e21_V_per_m2": 8.04, "asymmetry": 0.1, "isotope": "17O", "quadrupole_coupling_size_MHz": 4.98, "highest_NQR_line_MHz": 1.49}, "O4": {"Vzz_1e21_V_per_m2": 9.99, "asymmetry": 0.14, "isotope": "17O", "quadrupole_coupling_size_MHz": 6.19, "highest_NQR_line_MHz": 1.85}, "O5": {"Vzz_1e21_V_per_m2": 9.65, "asymmetry": 0.26, "isotope": "17O", "quadrupole_coupling_size_MHz": 5.97, "highest_NQR_line_MHz": 1.77}, "O6": {"Vzz_1e21_V_per_m2": 9.8, "asymmetry": 0.13, "isotope": "17O", "quadrupole_coupling_size_MHz": 6.06, "highest_NQR_line_MHz": 1.81}, "O7": {"Vzz_1e21_V_per_m2": 10.1, "asymmetry": 0.04, "isotope": "17O", "quadrupole_coupling_size_MHz": 6.24, "highest_NQR_line_MHz": 1.87}, "O8": {"Vzz_1e21_V_per_m2": 8.25, "asymmetry": 0.19, "isotope": "17O", "quadrupole_coupling_size_MHz": 5.11, "highest_NQR_line_MHz": 1.52}}}, "ground_state": {"method": "r²SCAN+rVV10", "program": "dft", "energy_above_hull_meV_per_atom": 52, "magnetic_order": "none"}, "notes_on_the_results": {"notes": ["By Löwdin's projections, Al's p orbital along the axis of Vzz holds 0.38 electrons, and the two across it 0.38 each on average. These counts move charge from anions to cations, so they compare only between sites with like neighbours, and to about 0.03 electron. In our tests an imbalance of under 0.2 electron followed the gradient poorly.", "Where the asymmetry is near 1, Vzz's sign and axis say little."]}, "run_times": {"this_property": ["r²SCAN+rVV10 single point with electric field gradients (70 atoms, 72 k-points): 32 s on 16 vCPUs (AMD EPYC).", "r²SCAN+rVV10 single point (70 atoms, 72 k-points): 46 s on 16 vCPUs (AMD EPYC).", "Together these used 21 vCPU-minutes."]}}